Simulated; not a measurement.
{"material": "amorphous SiO₂/largely crystalline HfO₂ with an oxide layer of 75% Ca and 25% Sc", "family": "dipole layers between amorphous silica and largely crystalline hafnia", "design": {"dopant": "Ca", "codopant": "Sc", "share": 25}, "added_cations_1e14_per_cm2": {"Ca": 5.44, "Sc": 1.81}, "method": "Learned potentials made this structure. NEP89 quenched the two films, and PET-MAD relaxed them, and then, with every mass set to 25 u, melted the middle of the stack at 5000 K, held it at 3200 K for 4.5 ps, cooled it to 1400 K in 9 ps and then to 100 K, and relaxed it. r²SCAN at 500 eV (PAW, Γ point, dipole correction) then relaxed it for up to 12 steps, towards 0.12 eV/Å. Atoms tagged 0 stayed where the potentials put them, and those tagged 2 moved as one body. The undoped stacks' and crystalline oxides' values were calculated beforehand in the DFT code, with the same PAW files. A threshold shift is the vacuum step of a blank, which is the same stack with a layer of HfO₂, less this stack's.", "check_against_measurements": "This method missed its check: for six elements, differences between mean shifts were 0.32 V off, where 0.25 was allowed and predicting no change gives 0.44. That supports a large change's direction, and not its size. The other quantities are unchecked. No measured shift was compared for Ca. Measured with Sc alone, in other stacks: −0.05 V for a whole film of its oxide, with fixed charge taken out (Adachi et al., ECS Transactions 11(4), 157, 2007).", "limits": "There is no silicon channel, gate metal or fixed charge, and the layer was put at the interface by hand. The potentials have no explicit long-range electrostatics. PET-MAD's energies favour large dipoles more than r²SCAN's do, so it probably exaggerates differences between layers. The slab's free faces can set its gap. The melt's height is fixed by an assumed volume for each oxide, which the added thickness mostly repeats.", "note": "This is one small glass. Its step scatters from glass to glass by 0.6 to 1.2 V, depending on the layer, so only the mean of many is a prediction. A state's shares are as the DFT code divides it among the atoms, and another division would give other shares.", "zero_of_the_shifts": "The blank only adds HfO₂ to HfO₂, which should shift nothing, yet its vacuum step lies 0.26 ± 0.05 V from that of the stack with no layer, for an unknown cause. So the zero of these shifts is unsure by about that much, and those from the blank were mostly more negative than the measured ones.", "threshold_shift_of_all_cells_V": {"mean": -0.64, "standard_error": 0.078, "cells": 128, "mean_from_the_stack_with_no_layer": -0.376}, "r2SCAN": {"vacuum_step_hafnia_less_silica_eV": -0.066, "slab_gap_eV": 3.878, "highest_filled_state_shares": {"O": 0.94, "Si": 0.01, "Hf": 0.04, "Ca": 0.02, "Sc": 0.0}, "lowest_empty_state_shares": {"O": 0.51, "Si": 0.11, "Hf": 0.02, "Ca": 0.13, "Sc": 0.23}, "threshold_shift_V": -1.56, "largest_force_left_eV_per_angstrom": 0.714, "dopants": {"Ca": {"effective_coordination_number": 5.22, "oxygen_bond_angstrom": 2.344, "share_of_its_oxygens_on_Si": 0.7, "share_of_its_oxygens_on_Hf": 0.39}, "Sc": {"effective_coordination_number": 3.95, "oxygen_bond_angstrom": 2.068, "share_of_its_oxygens_on_Si": 0.38, "share_of_its_oxygens_on_Hf": 0.62}}, "Si_O_Si_bridges": 42, "oxygens_on_one_Si": 12, "O_O_bonds": 0}, "structure_from_the_learned_potentials": {"cell_angstrom": [10.5, 10.5, 29.0], "elements": "O Si O O O O O O O O O O O Si Si Si O O Si Si O O O O Si Si O Si Si O Si O Si O O O O Si O Si Si O O O Si O O O O O Si O O O O O O O Si O Si O Si O O Si Si Si Si O O O O Hf O O O Hf O O O Hf O O Hf O O Hf Hf O O Hf O O O O Hf O O O O Hf Hf O Hf O Hf Hf O Hf O O O Hf O O Hf O O Hf O O O Hf Hf O Hf O O O O Hf Hf O O Hf O O O O O Hf O O O Ca O O Ca O O O Sc Sc O Ca O Ca O Ca Ca", "tags": "10011000111011110011001000001110011011000111110101101001111000011100110012112122211122112221111112212122222121121222112122112111221221122111222111111111111111111", "positions_angstrom": [[5.822, 7.852, 12.767], [8.002, 7.991, 6.25], [7.133, 3.147, 7.621], [6.962, 1.935, 10.067], [10.454, 5.599, 12.243], [8.863, 3.274, 5.714], [6.727, 7.056, 5.864], [1.797, 2.548, 8.7], [8.899, 7.759, 12.67], [8.174, 5.531, 13.816], [3.227, 7.847, 9.981], [3.029, 1.208, 6.786], [10.077, 9.969, 12.393], [3.014, 9.852, 12.299], [6.877, 3.058, 11.279], [1.136, 4.697, 11.592], [7.755, 9.486, 5.589], [6.931, 1.698, 5.365], [4.194, 5.489, 15.732], [1.891, 3.714, 14.477], [6.109, 5.636, 7.997], [7.339, 0.576, 7.725], [7.999, 2.942, 12.365], [2.779, 5.827, 8.602], [5.842, 5.8, 6.41], [6.678, 1.872, 8.492], [9.803, 2.257, 8.169], [6.895, 0.259, 6.166], [4.015, 9.227, 9.82], [0.421, 3.909, 10.356], [9.469, 6.344, 13.292], [10.271, 7.116, 8.382], [10.006, 3.238, 6.851], [3.088, 10.211, 10.701], [0.538, 4.065, 15.247], [5.298, 10.439, 6.168], [7.045, 4.47, 10.389], [5.899, 9.243, 12.014], [10.113, 4.796, 7.297], [2.876, 5.554, 7.002], [8.895, 7.682, 9.04], [4.682, 10.266, 12.697], [10.378, 1.742, 13.588], [5.504, 9.143, 10.441], [8.887, 9.095, 11.736], [7.442, 9.81, 12.014], [8.03, 8.326, 7.835], [2.457, 5.551, 11.12], [1.516, 6.285, 6.417], [1.992, 0.58, 12.713], [0.364, 0.923, 12.34], [4.183, 9.732, 8.334], [2.909, 5.037, 14.773], [0.881, 2.665, 6.202], [4.234, 6.1, 6.279], [9.24, 8.757, 10.2], [1.784, 3.736, 12.768], [5.024, 6.016, 10.293], [3.398, 6.264, 10.013], [3.01, 3.944, 6.809], [10.464, 6.344, 6.958], [6.355, 4.455, 5.594], [4.367, 0.51, 7.372], [5.426, 3.303, 11.98], [0.279, 1.398, 10.735], [6.493, 5.709, 9.545], [2.219, 2.569, 7.12], [7.271, 3.165, 6.009], [0.379, 2.49, 9.514], [7.764, 6.715, 9.748], [9.401, 7.14, 5.952], [5.075, 1.674, 8.274], [7.383, 9.989, 19.695], [9.184, 10.135, 23.208], [0.357, 10.07, 19.799], [0.402, 7.304, 20.004], [5.684, 8.672, 21.814], [9.222, 5.898, 19.511], [2.184, 0.895, 21.628], [2.185, 3.42, 21.816], [7.435, 0.929, 23.583], [7.478, 8.475, 18.118], [2.06, 4.598, 17.891], [7.493, 4.013, 16.219], [7.434, 7.553, 22.104], [3.933, 6.18, 23.575], [7.492, 2.017, 19.932], [3.836, 3.229, 18.216], [2.185, 10.137, 23.209], [3.936, 8.987, 23.635], [9.182, 0.889, 21.624], [5.676, 0.58, 19.444], [3.891, 10.055, 19.503], [6.297, 6.675, 17.662], [1.99, 9.896, 17.945], [7.278, 4.717, 19.421], [7.611, 3.236, 18.074], [3.935, 0.929, 23.579], [2.185, 8.67, 21.817], [7.434, 7.295, 19.932], [5.685, 6.146, 21.622], [2.217, 5.986, 19.494], [3.934, 2.304, 22.108], [9.184, 3.415, 21.819], [5.685, 4.889, 23.204], [7.431, 3.739, 23.634], [3.933, 7.556, 22.106], [0.458, 3.365, 18.412], [7.433, 8.987, 23.631], [3.707, 8.749, 17.763], [5.68, 2.154, 18.056], [0.436, 3.736, 23.634], [3.704, 6.924, 16.308], [5.685, 10.138, 23.208], [9.186, 8.666, 21.816], [0.432, 6.177, 23.584], [9.087, 0.64, 19.5], [3.989, 7.271, 19.825], [9.188, 6.139, 21.623], [2.159, 0.67, 19.534], [2.179, 6.144, 21.625], [3.935, 3.739, 23.634], [0.464, 2.09, 19.98], [0.32, 8.672, 18.301], [0.434, 7.55, 22.109], [5.481, 5.866, 14.792], [5.702, 6.036, 19.499], [1.959, 7.36, 18.042], [0.435, 8.986, 23.635], [7.434, 6.18, 23.575], [9.27, 2.01, 17.946], [2.184, 4.888, 23.207], [7.433, 2.302, 22.109], [9.362, 4.517, 17.998], [3.86, 2.042, 19.962], [0.435, 2.301, 22.108], [5.684, 3.421, 21.813], [7.803, 8.037, 15.942], [4.075, 4.752, 19.497], [0.425, 8.951, 16.153], [5.687, 0.895, 21.627], [9.185, 4.887, 23.208], [0.432, 0.927, 23.579], [2.144, 2.019, 17.907], [9.306, 7.195, 17.996], [8.934, 3.28, 14.342], [5.701, 9.434, 17.925], [10.271, 6.863, 14.586], [6.12, 5.579, 12.65], [2.744, 2.398, 14.798], [2.719, 8.504, 13.014], [4.614, 4.334, 16.739], [9.443, 8.629, 15.05], [7.212, 5.973, 15.905], [9.08, 9.769, 17.919], [1.93, 0.443, 15.876], [3.703, 9.651, 16.034], [4.387, 8.23, 14.51], [0.496, 4.788, 19.866], [3.788, 2.178, 12.793], [1.278, 6.226, 16.13]]}, "structure_after_r2SCAN": {"cell_angstrom": [10.5, 10.5, 29.0], "elements": "O Si O O O O O O O O O O O Si Si Si O O Si Si O O O O Si Si O Si Si O Si O Si O O O O Si O Si Si O O O Si O O O O O Si O O O O O O O Si O Si O Si O O Si Si Si Si O O O O Hf O O O Hf O O O Hf O O Hf O O Hf Hf O O Hf O O O O Hf O O O O Hf Hf O Hf O Hf Hf O Hf O O O Hf O O Hf O O Hf O O O Hf Hf O Hf O O O O Hf Hf O O Hf O O O O O Hf O O O Ca O O Ca O O O Sc Sc O Ca O Ca O Ca Ca", "tags": "10011000111011110011001000001110011011000111110101101001111000011100110012112122211122112221111112212122222121121222112122112111221221122111222111111111111111111", "positions_angstrom": [[6.008, 7.941, 12.562], [8.002, 7.991, 6.25], [7.133, 3.147, 7.621], [6.945, 1.914, 10.052], [10.687, 5.996, 12.125], [8.863, 3.274, 5.714], [6.727, 7.056, 5.864], [1.797, 2.548, 8.7], [8.938, 7.904, 12.463], [8.188, 5.504, 13.291], [3.405, 7.824, 9.976], [3.029, 1.208, 6.786], [10.218, 10.036, 12.264], [3.165, 9.891, 12.401], [7.078, 3.005, 11.282], [1.188, 4.82, 11.569], [7.755, 9.486, 5.589], [6.931, 1.698, 5.365], [4.297, 5.95, 15.539], [1.974, 4.026, 14.482], [6.109, 5.636, 7.997], [7.339, 0.576, 7.725], [8.378, 2.725, 12.108], [2.779, 5.827, 8.602], [5.842, 5.8, 6.41], [6.678, 1.872, 8.492], [9.803, 2.257, 8.169], [6.895, 0.259, 6.166], [4.086, 9.252, 9.833], [0.45, 4.015, 10.35], [9.435, 6.476, 13.068], [10.271, 7.116, 8.382], [10.006, 3.238, 6.851], [3.155, 10.151, 10.782], [0.543, 4.027, 15.278], [5.298, 10.439, 6.168], [7.109, 4.436, 10.418], [6.062, 9.348, 11.879], [10.113, 4.796, 7.297], [2.876, 5.554, 7.002], [8.895, 7.682, 9.04], [4.868, 10.305, 12.692], [10.506, 1.694, 13.621], [5.618, 9.312, 10.336], [8.988, 9.254, 11.579], [7.572, 9.996, 11.916], [8.03, 8.326, 7.835], [2.602, 5.512, 11.11], [1.516, 6.285, 6.417], [2.172, 0.667, 12.784], [0.54, 0.978, 12.318], [4.183, 9.732, 8.334], [2.942, 5.39, 14.676], [0.881, 2.665, 6.202], [4.234, 6.1, 6.279], [9.278, 8.867, 10.057], [1.638, 3.935, 12.853], [5.089, 5.932, 10.266], [3.485, 6.243, 9.98], [3.01, 3.944, 6.809], [10.464, 6.344, 6.958], [6.355, 4.455, 5.594], [4.367, 0.51, 7.372], [5.746, 3.198, 12.207], [0.432, 1.494, 10.75], [6.56, 5.641, 9.53], [2.219, 2.569, 7.12], [7.271, 3.165, 6.009], [0.394, 2.579, 9.528], [7.797, 6.698, 9.751], [9.401, 7.14, 5.952], [5.075, 1.674, 8.274], [7.181, 10.374, 19.028], [8.922, 10.535, 22.521], [0.08, 10.442, 19.172], [0.128, 7.686, 19.313], [5.422, 9.071, 21.128], [8.911, 6.299, 18.821], [1.922, 1.294, 20.941], [1.923, 3.819, 21.129], [7.172, 1.328, 22.897], [7.264, 8.874, 17.522], [1.988, 4.919, 17.325], [7.221, 4.154, 15.534], [7.171, 7.953, 21.417], [3.67, 6.579, 22.888], [7.22, 2.373, 19.244], [3.561, 3.599, 17.686], [1.922, 10.536, 22.522], [3.673, 9.387, 22.948], [8.92, 1.288, 20.938], [5.454, 0.932, 18.811], [3.657, 10.462, 18.921], [6.372, 6.986, 17.058], [1.747, 10.246, 17.388], [7.045, 5.039, 18.844], [7.256, 3.571, 17.437], [3.672, 1.329, 22.892], [1.922, 9.069, 21.13], [7.177, 7.664, 19.295], [5.423, 6.545, 20.936], [1.975, 6.34, 18.806], [3.672, 2.704, 21.422], [8.922, 3.814, 21.132], [5.422, 5.288, 22.518], [7.169, 4.138, 22.947], [3.67, 7.955, 21.419], [0.196, 3.81, 17.532], [7.171, 9.387, 22.944], [3.462, 9.135, 17.284], [5.398, 2.43, 17.37], [0.173, 4.136, 22.947], [3.833, 7.421, 16.013], [5.423, 10.537, 22.521], [8.924, 9.066, 21.129], [0.169, 6.577, 22.897], [8.89, 1.063, 18.805], [3.774, 7.662, 19.073], [8.925, 6.538, 20.936], [1.845, 1.083, 18.903], [1.916, 6.543, 20.938], [3.672, 4.138, 22.947], [0.157, 2.507, 19.236], [0.102, 9.019, 17.68], [0.171, 7.949, 21.422], [5.559, 6.166, 14.55], [5.43, 6.306, 18.787], [1.715, 7.716, 17.318], [0.172, 9.385, 22.949], [7.171, 6.58, 22.889], [8.98, 2.446, 17.218], [1.922, 5.287, 22.52], [7.171, 2.701, 21.423], [8.945, 5.017, 17.164], [3.611, 2.419, 19.316], [0.172, 2.701, 21.421], [5.422, 3.821, 21.127], [7.395, 8.649, 15.326], [3.747, 5.086, 19.107], [0.355, 9.309, 15.501], [5.424, 1.295, 20.94], [8.922, 5.286, 22.521], [0.17, 1.326, 22.893], [1.854, 2.388, 17.318], [9.026, 7.604, 17.275], [8.98, 3.314, 14.134], [5.465, 9.768, 17.269], [9.84, 6.944, 14.581], [6.053, 5.622, 12.522], [2.965, 2.811, 14.87], [2.859, 8.517, 13.076], [4.764, 5.016, 16.777], [9.208, 8.918, 14.68], [7.534, 6.141, 15.59], [8.897, 10.171, 17.208], [1.68, 0.838, 15.398], [3.511, 10.009, 15.478], [5.153, 8.654, 14.636], [0.166, 5.199, 19.009], [4.492, 2.001, 13.541], [1.682, 7.463, 15.003]]}, "run_times": ["melt and quench of 2 cells with the learned potential PET-MAD, 64 runs (161 atoms): 2,062 to 7,058 s each on 4 vCPUs (AMD EPYC, Intel Xeon).", "r²SCAN relaxation, 128 runs (161 atoms): 92 to 856 s each on 16 vCPUs (AMD EPYC, Intel Xeon).", "HSE06 single point, 4 runs (161 atoms): 427 to 442 s each on 16 vCPUs (AMD EPYC)."]}